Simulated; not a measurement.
{"formula": "LaBi5O9", "space_group": "Cm", "property": "refractive index and optical absorption", "method": {"name": "r²SCAN by independent particles, moved to HSE06's gap, without excitons, local fields, phonons or spin–orbit coupling", "program": "dft", "known_error": "In our tests on 54 crystals with direct gaps over 1.2 eV, it missed the refractive index measured below the gap by 3% on average, while Abbe numbers were about a quarter too high, and absorption near the edge was often only half the measured."}, "notes": ["The onsets share the error of HSE06's gap. In our tests on 150 semiconductors to which it gave 1 to 4 eV, HSE06 missed the measured gap by 0.3 eV on average, and was up to about 1 eV too narrow in ionic ones.", "Coordinates of k are in the reciprocal axes of the conventional cell.", "The remaining notes are on the crystal's structure and ground state.", "The gap in r²SCAN is typically 20 to 30% too narrow, by our tests."], "caution": "Some of these results are doubtful; see the notes after them.", "structure": {"cell": {"a": 18.819, "b": 3.968, "c": 6.908, "beta": 97.45}, "sites": [["La", "2a", 0, 0, 0], ["Bi", "2a", 0.1577, 0, 0.3979], ["Bi", "2a", 0.3307, 0, 0.0764], ["Bi", "2a", 0.4778, 0, 0.4919], ["Bi", "2a", 0.6626, 0, 0.8857], ["Bi", "2a", 0.8267, 0, 0.6267], ["O", "2a", 0.0484, 0, 0.3526], ["O", "2a", 0.1464, 0, 0.055], ["O", "2a", 0.2764, 0, 0.7711], ["O", "2a", 0.3619, 0, 0.4539], ["O", "2a", 0.4463, 0, 0.1402], ["O", "2a", 0.5516, 0, 0.8506], ["O", "2a", 0.6541, 0, 0.557], ["O", "2a", 0.8605, 0, 0.9573], ["O", "2a", 0.9445, 0, 0.6534]], "relaxed_in": "r²SCAN", "starting_structure": "a calculated one from the Materials Project"}, "values": {"refractive_index_at_long_wavelengths": 2.35, "electronic_permittivity": 5.53, "refractive_index_at_589_nm": 2.48, "refractive_index_at_589_nm_by_polarisation": {"at 3° from a": 2.43, "nearly perpendicular to the ab plane": 2.5, "along b": 2.52}, "birefringence_at_long_wavelengths": 0.07, "birefringence_at_589_nm": 0.089, "abbe_number": null, "onset_of_direct_absorption_at_1_per_μm_eV": 2.78, "onset_above_band_gap_eV": 0.49, "onset_of_direct_absorption_at_10_per_μm_eV": 3.64, "direct_absorption_at_589_nm_per_μm": 0, "efficiency_of_an_ideal_solar_cell_0.5_μm_thick_by_direct_absorption_percent": 9.6}, "ground_state": {"method": "r²SCAN", "program": "dft", "energy_above_hull_meV_per_atom": 77, "magnetic_order": "none"}, "notes_on_the_results": {"notes": ["Every transition is moved up by 0.61 eV, which makes the least direct gap 2.29 eV, as in HSE06. That is also its band gap.", "The transition across r²SCAN's least direct gap, at the zone-boundary point k = (0.5, 0.5, −0.5), is weak: its Kane energy 2|p|²/m is 0.03 eV, as a mean over polarisations. The first transition at that point whose mean Kane energy is 1 eV or more lies 2.52 eV higher.", "Direct absorption that is under 1 per μm, but can still matter in a thick piece, begins at the least direct gap of 2.29 eV.", "Some polarisation reaches 1 per μm at 2.58 eV, and at 2.79 eV all of them do, a spread of 0.20 eV. The first polarisation lies at 29° from a and the last at 5° from a, 34° apart. In between, the strongest absorption falls back to 1.1 per μm, at 2.76 eV.", "Up to 9 eV, the mean ε₂, smoothed, has peaks of 6.3 at 5.0 eV and 7.3 at 7.6 eV.", "The mean index rises by 0.1224 from 656 to 486 nm, for an Abbe number of 12.1, which doesn't count, since the crystal absorbs at or near those wavelengths.", "Sunlight (AM1.5G) offers 9.2 mA/cm² above the band gap of 2.28 eV, of which a film 500 nm thick on a mirror, with no reflection at its front, absorbs 5.3. With only the radiative loss of a perfect absorber with that gap, a film's efficiency would be 9.6%.", "Local fields would lower the index and the absorption most for light polarised perpendicular to its layers. In our tests on four layered semiconductors, that index less the one within the layers was 0.2 to 0.6 too high, so a large birefringence may be half the real one, and a small one many times too small or of the wrong sign. If p, d or f levels of Bi form a band edge, spin–orbit coupling mixes them, which can brighten a weak or forbidden transition, though not one that parity forbids, and can shrink the spread between polarisations. r²SCAN misplaces the f levels of La, so the transitions from or to them are unreliable.", "Spin–orbit coupling, which is left out, narrows the least direct gap by 0.06 eV, and may move the onsets by as much.", "The remaining notes are on the crystal's structure and ground state.", "The crystal's relaxation moved far from the starting structure."]}, "run_times": {"this_property": ["HSE06 single point with band energies (15 atoms, 36 k-points, bands at 4 k-points): 46 s on 16 vCPUs (AMD EPYC).", "r²SCAN single point with independent-particle optics, 2 runs (15 atoms, 80 k-points): 35 s (1 k-point for the optics, 36 empty bands) and 7.4 min (64 empty bands) on 4 vCPUs (AMD EPYC).", "Together these used 44 vCPU-minutes."]}}